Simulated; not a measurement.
{"material": "amorphous SiO₂/largely crystalline HfO₂ with an oxide layer of 75% Y and 25% La", "family": "dipole layers between amorphous silica and largely crystalline hafnia", "design": {"dopant": "Y", "codopant": "La", "share": 25}, "added_cations_1e14_per_cm2": {"La": 1.81, "Y": 5.44}, "method": "Learned potentials made this structure. NEP89 quenched the two films, and PET-MAD relaxed them, and then, with every mass set to 25 u, melted the middle of the stack at 5000 K, held it at 3200 K for 4.5 ps, cooled it to 1400 K in 9 ps and then to 100 K, and relaxed it. r²SCAN at 500 eV (PAW, Γ point, dipole correction) then relaxed it for up to 12 steps, towards 0.12 eV/Å. Atoms tagged 0 stayed where the potentials put them, and those tagged 2 moved as one body. The undoped stacks' and crystalline oxides' values were calculated beforehand in the DFT code, with the same PAW files. A threshold shift is the vacuum step of a blank, which is the same stack with a layer of HfO₂, less this stack's.", "check_against_measurements": "This method missed its check: for six elements, differences between mean shifts were 0.32 V off, where 0.25 was allowed and predicting no change gives 0.44. That supports a large change's direction, and not its size. The other quantities are unchecked. Measured with Y alone, in other stacks: −0.14 V for 0.1 nm of its oxide, and −0.22 V for 0.7 nm (Zheng et al., IEEE Transactions on Electron Devices, 2022).", "limits": "There is no silicon channel, gate metal or fixed charge, and the layer was put at the interface by hand. The potentials have no explicit long-range electrostatics. PET-MAD's energies favour large dipoles more than r²SCAN's do, so it probably exaggerates differences between layers. The slab's free faces can set its gap. The melt's height is fixed by an assumed volume for each oxide, which the added thickness mostly repeats.", "note": "This is one small glass. Its step scatters from glass to glass by 0.6 to 1.2 V, depending on the layer, so only the mean of many is a prediction. A state's shares are as the DFT code divides it among the atoms, and another division would give other shares.", "zero_of_the_shifts": "The blank only adds HfO₂ to HfO₂, which should shift nothing, yet its vacuum step lies 0.26 ± 0.05 V from that of the stack with no layer, for an unknown cause. So the zero of these shifts is unsure by about that much, and those from the blank were mostly more negative than the measured ones.", "threshold_shift_of_all_cells_V": {"mean": -0.357, "standard_error": 0.072, "cells": 128, "mean_from_the_stack_with_no_layer": -0.092}, "r2SCAN": {"vacuum_step_hafnia_less_silica_eV": -1.526, "slab_gap_eV": 4.049, "highest_filled_state_shares": {"Si": 0.0, "O": 0.95, "Hf": 0.04, "Y": 0.0, "La": 0.01}, "lowest_empty_state_shares": {"Si": 0.02, "O": 0.41, "Hf": 0.08, "Y": 0.21, "La": 0.28}, "threshold_shift_V": -0.09, "largest_force_left_eV_per_angstrom": 0.11, "dopants": {"La": {"effective_coordination_number": 5.81, "oxygen_bond_angstrom": 2.464, "share_of_its_oxygens_on_Si": 0.15, "share_of_its_oxygens_on_Hf": 0.85}, "Y": {"effective_coordination_number": 5.28, "oxygen_bond_angstrom": 2.284, "share_of_its_oxygens_on_Si": 0.56, "share_of_its_oxygens_on_Hf": 0.52}}, "Si_O_Si_bridges": 42, "oxygens_on_one_Si": 12, "O_O_bonds": 0}, "structure_from_the_learned_potentials": {"cell_angstrom": [10.5, 10.5, 29.0], "elements": "Si O Si O O O O O O Si O O O O Si Si O Si O Si O O O O Si O Si Si O O Si O O Si Si Si O O O Si O Si O O O Si Si Si Si O O O O O O O O O O O Si Si O O Si O O Si O O O O Hf O O O O O O O O O O O Hf Hf Hf O Hf O O O O O Hf Hf O O Hf O Hf O O O Hf O O O O Hf Hf O O Hf O O O O Hf Hf O O Hf Hf O O Hf O O Hf O O O Hf Hf O O O Hf O Hf O Hf O O Y Y O La O Y Y O O O Y O La O O O O Y O", "tags": "11101010110010101110000110000110000010011010110111100110111000100001110011112122211211121222111221212222121122212221211121121112211112211221222211111111111111111111", "positions_angstrom": [[6.296, 9.744, 10.723], [10.327, 0.846, 10.015], [2.387, 8.649, 11.696], [9.895, 1.526, 6.031], [6.259, 2.768, 12.05], [2.95, 8.216, 5.308], [3.092, 8.719, 10.184], [3.954, 6.67, 8.733], [1.184, 2.056, 13.077], [2.064, 2.838, 11.908], [7.539, 0.433, 5.262], [5.524, 9.154, 5.233], [1.443, 7.317, 11.64], [8.316, 4.594, 7.674], [8.178, 6.141, 14.075], [4.426, 3.384, 8.556], [3.597, 2.16, 12.243], [7.263, 4.251, 8.867], [1.811, 2.46, 10.359], [0.412, 2.685, 6.573], [1.203, 8.597, 7.22], [1.874, 0.763, 8.198], [1.94, 2.366, 6.157], [7.426, 5.458, 9.975], [8.434, 5.468, 11.234], [10.326, 4.081, 6.008], [7.068, 9.426, 5.704], [8.041, 10.284, 8.303], [0.317, 2.795, 8.202], [3.284, 8.668, 13.07], [9.655, 8.476, 15.091], [9.375, 7.399, 7.254], [2.1, 6.208, 6.803], [9.219, 7.242, 5.636], [4.06, 9.236, 5.963], [2.875, 1.327, 7.008], [1.81, 4.364, 12.302], [3.12, 4.274, 8.228], [8.546, 5.795, 5.311], [7.778, 2.67, 11.405], [6.92, 9.276, 12.094], [1.636, 7.568, 6.03], [7.948, 6.367, 12.463], [5.764, 4.244, 8.203], [7.544, 2.907, 9.782], [4.978, 2.082, 11.339], [8.265, 1.59, 6.139], [4.198, 8.264, 9.037], [0.616, 6.816, 10.356], [4.558, 2.996, 10.095], [7.681, 10.129, 9.863], [0.289, 7.352, 5.104], [3.415, 0.221, 5.964], [9.911, 5.925, 10.855], [5.585, 8.616, 9.801], [9.588, 9.929, 7.967], [8.722, 3.954, 11.791], [5.31, 0.556, 10.87], [9.558, 6.899, 14.575], [7.849, 1.303, 7.718], [10.303, 8.498, 8.017], [2.657, 5.803, 8.277], [1.455, 5.966, 9.313], [7.112, 9.356, 7.336], [8.732, 4.411, 6.13], [4.313, 8.902, 7.514], [8.168, 8.371, 5.102], [0.92, 1.667, 9.232], [1.437, 9.946, 11.944], [10.469, 8.135, 9.606], [4.19, 2.051, 7.654], [7.878, 3.098, 5.637], [0.623, 4.676, 17.73], [5.778, 0.506, 18.084], [0.81, 5.92, 20.258], [9.574, 6.015, 18.262], [0.75, 4.283, 23.897], [4.353, 3.105, 19.475], [4.252, 4.284, 23.897], [0.751, 9.532, 23.898], [9.503, 1.874, 21.888], [4.357, 0.661, 20.29], [7.524, 5.238, 16.657], [7.751, 9.531, 23.897], [6.199, 6.929, 16.565], [6.075, 2.064, 19.681], [5.766, 7.059, 19.863], [4.253, 9.532, 23.897], [2.48, 7.062, 19.626], [6.002, 9.849, 22.078], [6.0, 1.876, 21.888], [9.503, 9.849, 22.077], [8.374, 8.781, 16.162], [5.087, 0.536, 14.032], [7.835, 4.778, 18.658], [2.501, 8.382, 23.468], [4.248, 7.092, 23.835], [2.278, 5.849, 17.967], [9.502, 3.132, 23.47], [9.487, 3.457, 18.298], [4.252, 5.717, 22.367], [7.754, 4.282, 23.898], [7.754, 7.09, 23.838], [4.253, 1.842, 23.844], [7.678, 9.995, 17.702], [2.501, 4.601, 22.079], [0.518, 4.207, 15.843], [4.436, 6.26, 16.17], [9.502, 4.596, 22.075], [6.002, 3.132, 23.471], [9.502, 8.381, 23.469], [2.789, 0.551, 18.337], [0.752, 7.09, 23.841], [4.253, 0.47, 22.372], [2.496, 7.128, 21.884], [4.144, 5.882, 20.247], [0.752, 1.841, 23.843], [9.164, 0.866, 17.849], [9.72, 7.308, 19.782], [4.301, 9.731, 18.752], [2.504, 1.879, 21.889], [2.971, 8.439, 17.859], [9.271, 1.924, 19.68], [2.502, 3.134, 23.472], [0.66, 1.112, 20.063], [0.934, 8.419, 19.635], [2.636, 1.968, 19.722], [6.003, 4.599, 22.079], [6.003, 7.125, 21.886], [4.91, 0.852, 15.966], [7.748, 6.247, 20.188], [1.898, 3.276, 18.429], [6.723, 3.066, 17.968], [7.753, 0.467, 22.37], [0.751, 5.719, 22.368], [7.69, 0.672, 20.097], [4.194, 8.378, 20.16], [7.752, 1.84, 23.84], [0.753, 0.469, 22.371], [5.888, 5.709, 18.384], [7.754, 5.716, 22.368], [9.505, 7.124, 21.886], [6.002, 8.382, 23.467], [2.503, 9.853, 22.08], [9.23, 9.428, 13.839], [0.206, 4.073, 13.734], [2.854, 0.371, 13.538], [6.192, 8.375, 18.331], [0.762, 9.921, 17.878], [8.498, 4.56, 14.297], [3.224, 8.158, 15.661], [9.647, 10.221, 11.65], [8.458, 1.415, 12.09], [4.566, 2.741, 16.2], [5.342, 8.85, 15.899], [6.845, 9.504, 14.24], [6.931, 6.999, 14.656], [7.861, 2.976, 16.017], [8.956, 8.863, 18.814], [7.066, 0.682, 15.881], [0.609, 8.692, 15.782], [3.055, 10.415, 15.655], [4.097, 4.37, 17.632], [7.725, 3.307, 20.194]]}, "structure_after_r2SCAN": {"cell_angstrom": [10.5, 10.5, 29.0], "elements": "Si O Si O O O O O O Si O O O O Si Si O Si O Si O O O O Si O Si Si O O Si O O Si Si Si O O O Si O Si O O O Si Si Si Si O O O O O O O O O O O Si Si O O Si O O Si O O O O Hf O O O O O O O O O O O Hf Hf Hf O Hf O O O O O Hf Hf O O Hf O Hf O O O Hf O O O O Hf Hf O O Hf O O O O Hf Hf O O Hf Hf O O Hf O O Hf O O O Hf Hf O O O Hf O Hf O Hf O O Y Y O La O Y Y O O O Y O La O O O O Y O", "tags": "11101010110010101110000110000110000010011010110111100110111000100001110011112122211211121222111221212222121122212221211121121112211112211221222211111111111111111111", "positions_angstrom": [[6.261, 9.76, 10.685], [10.303, 0.87, 9.993], [2.347, 8.635, 11.64], [9.895, 1.526, 6.031], [6.26, 2.766, 12.029], [2.95, 8.216, 5.308], [3.063, 8.715, 10.144], [3.954, 6.67, 8.733], [1.142, 2.043, 12.982], [2.056, 2.856, 11.858], [7.539, 0.433, 5.262], [5.524, 9.154, 5.233], [1.431, 7.289, 11.617], [8.316, 4.594, 7.674], [8.043, 6.073, 14.003], [4.426, 3.384, 8.556], [3.579, 2.2, 12.227], [7.257, 4.235, 8.847], [1.84, 2.45, 10.318], [0.412, 2.685, 6.573], [1.203, 8.597, 7.22], [1.874, 0.763, 8.198], [1.94, 2.366, 6.157], [7.398, 5.452, 9.933], [8.401, 5.467, 11.182], [10.326, 4.081, 6.008], [7.068, 9.426, 5.704], [8.041, 10.284, 8.303], [0.317, 2.795, 8.202], [3.229, 8.658, 13.015], [9.564, 8.422, 14.933], [9.375, 7.399, 7.254], [2.1, 6.208, 6.803], [9.219, 7.242, 5.636], [4.06, 9.236, 5.963], [2.875, 1.327, 7.008], [1.733, 4.371, 12.24], [3.12, 4.274, 8.228], [8.546, 5.795, 5.311], [7.771, 2.658, 11.373], [6.872, 9.266, 12.043], [1.636, 7.568, 6.03], [7.858, 6.339, 12.391], [5.764, 4.244, 8.203], [7.53, 2.888, 9.757], [4.965, 2.091, 11.333], [8.265, 1.59, 6.139], [4.187, 8.261, 9.021], [0.599, 6.804, 10.338], [4.56, 3.023, 10.098], [7.66, 10.152, 9.855], [0.289, 7.352, 5.104], [3.415, 0.221, 5.964], [9.878, 5.946, 10.847], [5.568, 8.619, 9.777], [9.588, 9.929, 7.967], [8.744, 3.945, 11.704], [5.278, 0.571, 10.823], [9.425, 6.828, 14.501], [7.849, 1.303, 7.718], [10.303, 8.498, 8.017], [2.657, 5.803, 8.277], [1.439, 5.959, 9.297], [7.112, 9.356, 7.336], [8.732, 4.411, 6.13], [4.313, 8.902, 7.514], [8.168, 8.371, 5.102], [0.918, 1.666, 9.219], [1.383, 9.919, 11.87], [10.461, 8.136, 9.603], [4.19, 2.051, 7.654], [7.878, 3.098, 5.637], [0.34, 4.606, 17.533], [5.495, 0.43, 17.851], [0.533, 5.828, 20.012], [9.292, 5.944, 18.044], [0.45, 4.224, 23.659], [4.074, 3.023, 19.205], [3.952, 4.224, 23.66], [0.451, 9.473, 23.66], [9.203, 1.815, 21.65], [4.081, 0.593, 20.054], [7.299, 5.159, 16.466], [7.452, 9.472, 23.659], [5.94, 6.831, 16.371], [5.785, 1.997, 19.424], [5.476, 6.987, 19.634], [3.953, 9.472, 23.66], [2.204, 6.986, 19.371], [5.702, 9.79, 21.84], [5.7, 1.817, 21.65], [9.203, 9.789, 21.839], [8.336, 8.817, 16.014], [4.992, 0.512, 13.879], [7.542, 4.708, 18.44], [2.201, 8.322, 23.23], [3.948, 7.032, 23.597], [1.983, 5.781, 17.693], [9.203, 3.073, 23.232], [9.228, 3.396, 18.135], [3.952, 5.658, 22.13], [7.454, 4.223, 23.66], [7.454, 7.031, 23.6], [3.953, 1.783, 23.607], [7.449, 9.946, 17.549], [2.202, 4.542, 21.841], [0.112, 3.959, 15.689], [4.186, 6.181, 15.932], [9.203, 4.537, 21.837], [5.702, 3.072, 23.233], [9.203, 8.322, 23.231], [2.471, 0.46, 18.158], [0.452, 7.031, 23.604], [3.954, 0.41, 22.134], [2.196, 7.068, 21.646], [3.842, 5.81, 20.003], [0.453, 1.782, 23.606], [8.954, 0.823, 17.649], [9.435, 7.224, 19.564], [4.01, 9.653, 18.515], [2.204, 1.82, 21.652], [2.714, 8.34, 17.648], [8.99, 1.855, 19.477], [2.202, 3.074, 23.234], [0.372, 1.042, 19.865], [0.657, 8.323, 19.411], [2.352, 1.898, 19.502], [5.703, 4.54, 21.842], [5.703, 7.066, 21.648], [4.776, 0.9, 15.807], [7.456, 6.179, 19.965], [1.596, 3.214, 18.242], [6.516, 2.933, 17.709], [7.453, 0.408, 22.132], [0.452, 5.659, 22.13], [7.403, 0.586, 19.824], [3.911, 8.313, 19.933], [7.452, 1.781, 23.602], [0.454, 0.41, 22.133], [5.602, 5.617, 18.167], [7.454, 5.657, 22.13], [9.205, 7.065, 21.648], [5.702, 8.323, 23.23], [2.203, 9.794, 21.843], [9.178, 9.365, 13.676], [0.025, 3.976, 13.52], [2.766, 0.382, 13.445], [5.954, 8.302, 18.142], [0.492, 9.83, 17.681], [8.334, 4.487, 14.159], [3.037, 8.105, 15.428], [9.596, 10.192, 11.586], [8.47, 1.433, 12.099], [4.156, 2.71, 15.975], [5.202, 8.737, 15.713], [6.721, 9.462, 14.157], [6.803, 6.965, 14.54], [7.981, 2.858, 15.906], [8.689, 8.807, 18.664], [6.929, 0.648, 15.742], [0.546, 8.621, 15.564], [2.985, 10.379, 15.533], [3.793, 4.314, 17.384], [7.415, 3.235, 19.98]]}, "run_times": ["melt and quench of 2 cells with the learned potential PET-MAD, 64 runs (164 atoms): 2,254 to 5,238 s each on 4 vCPUs (AMD EPYC, Intel Xeon).", "r²SCAN relaxation, 128 runs (164 atoms): 128 to 759 s each on 16 vCPUs (AMD EPYC, Intel Xeon).", "HSE06 single point, 4 runs (164 atoms): 476 to 512 s each on 16 vCPUs (AMD EPYC)."]}